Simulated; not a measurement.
{"material": "amorphous Sn₃₀Ga₂₇Zn₂₃In₂₀ oxide", "family": "amorphous oxide semiconductors", "design": {"base": "In", "second": "Zn", "second_percent": 23, "third": "Sn", "third_percent": 30, "fourth": "Ga", "fourth_percent": 27}, "nominal_atomic_percent": {"Ga": 10.65, "In": 7.89, "O": 60.55, "Sn": 11.83, "Zn": 9.07}, "method": "One cell of this glass, which learned potentials quenched from the melt and DFT then relaxed. One cell's values scatter about the glass's. Springs kept the hot anions from pairing. So fast a quench leaves more disorder than a real glass has, and the composition may really crystallise or unmix. VASP then calculated the cells in r²SCAN+rVV10 at one k-point, without spin. A cell counts as relaxed if no force is over 0.15 eV/Å. A learned potential proposes how the ions follow a strain or a field, and directions in which it slides are pinned. That can leave one cell's modulus a fifth too high. The moduli are Voigt's averages, an upper bound. Neighbours are counted within 1.32 times the cation's usual distance to its three nearest anions, and their means are over the cations. The mean bond length averages each kind of bond's median. The formation energy is from the elements' crystals and molecules, whose runs had their own cutoff and k-meshes, with no correction. The electrons' responses are plain r²SCAN's. The spectrum is of independent electrons on a finer mesh, with the empty bands raised by HSE06's shift. Tauc's line is fitted where α is 30,000 to 200,000 per cm, and no gap is given where it ends well below the cells' lowest transitions. The index is at 633 nm, from ε∞ in a finite field, with that spectrum's dispersion.", "check_against_measurements": {"summary": "Against measurements on dense films and bulk glasses of oxides and oxynitrides, this method's mean error, and its root-mean-square error in a change, were: density 1% low and 5% (45 cases); Young's modulus 18% low and 21% (29 cases); index 1% high and 3% (34 cases); dielectric constant κ 3% low and 37% (76 cases); Tauc gap 13% low and 23% (31 cases, and 1 with no value). Over amorphous materials of all sorts, they were 1% high and 2% for 50 bond lengths, and 1% high and 13% for 53 coordination numbers. No formation energy or thermal conductivity was compared.", "properties": {"density": {"bar": "met", "least_change_taken_as_resolved": "12%"}, "Young's modulus": {"bar": "missed, with an error in a change of 21% (23% among films), against a bar of 11% and 64% for predicting no change", "least_change_taken_as_resolved": "26%"}, "refractive index": {"bar": "missed, with an error in a change of 4.1% among films, against a bar of 3.5% and 19% for predicting no change", "least_change_taken_as_resolved": "7%"}, "dielectric constant κ": {"bar": "missed, with an error in a change of 37% (45% among films), against a bar of 15% and 90% for predicting no change", "least_change_taken_as_resolved": "57%"}, "mean bond length": {"bar": "missed, with an error in a change of 2.7% among films, against a bar of 2% and 22% for predicting no change", "least_change_taken_as_resolved": "4%"}, "mean coordination number": {"bar": "missed, with an error in a change of 13% (15% among films), against a bar of 10% and 69% for predicting no change", "least_change_taken_as_resolved": "17%"}}}, "atoms_in_the_cell": {"Ga": 12, "In": 8, "O": 63, "Sn": 12, "Zn": 9}, "density_g_per_cm3": 6.03, "youngs_modulus_gpa": 107.887, "mean_coordination": 5.195, "mean_bond_length_angstrom": 2.034, "formation_energy_ev_per_atom": -1.785, "bulk_modulus_gpa": 98.024, "shear_modulus_gpa": 40.973, "failures": [], "structure_from_the_learned_potential": {"cubic_cell_side_angstrom": 10.949, "positions_angstrom": {"Ga": [[9.716, 2.731, 7.864], [1.618, 3.857, 6.217], [3.374, 1.095, 10.734], [9.022, 8.118, 5.414], [8.571, 1.905, 2.112], [4.491, 4.195, 10.921], [8.877, 5.1, 1.261], [1.531, 2.502, 9.172], [6.565, 1.989, 10.117], [4.393, 5.427, 2.601], [0.685, 7.765, 7.534], [5.39, 2.609, 3.133]], "In": [[3.032, 7.092, 5.313], [0.436, 0.191, 1.833], [1.773, 3.473, 1.211], [2.57, 10.207, 7.484], [5.322, 10.889, 1.665], [7.58, 0.467, 7.485], [6.102, 7.772, 3.88], [8.565, 8.093, 8.781]], "O": [[6.751, 10.055, 0.289], [9.008, 4.593, 10.428], [5.992, 0.659, 8.871], [9.07, 8.554, 0.214], [2.09, 1.356, 1.163], [1.983, 6.952, 3.47], [10.444, 6.039, 1.86], [0.713, 0.073, 6.95], [4.133, 5.603, 9.798], [7.907, 2.484, 8.625], [8.855, 10.31, 8.962], [2.457, 0.874, 9.063], [9.337, 4.59, 7.859], [2.067, 7.707, 10.924], [3.306, 3.786, 6.993], [0.667, 3.923, 10.413], [1.1, 0.258, 3.835], [5.848, 9.868, 3.403], [8.344, 3.743, 2.336], [10.248, 7.071, 9.649], [6.79, 9.147, 8.01], [6.169, 3.82, 10.088], [4.091, 8.948, 8.323], [8.034, 8.674, 3.388], [10.457, 2.177, 1.626], [6.442, 4.215, 6.951], [1.443, 5.54, 5.579], [10.633, 1.815, 9.25], [8.162, 1.598, 0.181], [1.899, 8.444, 6.367], [9.289, 1.507, 4.044], [10.781, 10.608, 10.813], [10.1, 7.333, 4.15], [9.299, 9.989, 5.194], [3.805, 3.151, 4.402], [9.318, 1.443, 6.671], [7.866, 6.584, 1.685], [3.043, 5.205, 1.346], [0.714, 3.528, 7.801], [1.082, 2.362, 5.249], [5.192, 3.952, 1.807], [4.791, 8.438, 5.497], [9.03, 10.844, 2.093], [0.886, 9.138, 8.82], [3.489, 0.299, 5.853], [1.162, 4.021, 3.067], [9.826, 7.837, 7.072], [6.857, 1.327, 2.752], [7.167, 6.543, 8.458], [3.993, 10.259, 0.061], [3.078, 3.036, 10.354], [4.196, 1.09, 3.063], [0.267, 8.839, 1.798], [5.532, 7.898, 10.233], [5.144, 1.64, 0.356], [6.316, 3.605, 4.415], [1.378, 6.177, 8.275], [5.097, 7.112, 2.19], [4.566, 5.793, 4.399], [9.885, 4.468, 4.644], [7.274, 7.415, 5.646], [4.374, 6.226, 6.923], [6.772, 0.168, 5.602]], "Sn": [[7.384, 4.535, 8.63], [0.364, 5.734, 3.852], [7.812, 10.721, 3.891], [4.898, 4.285, 5.775], [5.805, 7.609, 7.153], [10.632, 0.577, 5.372], [8.68, 10.546, 0.081], [5.455, 9.795, 9.619], [0.313, 8.581, 10.685], [9.46, 7.86, 2.234], [10.778, 5.225, 9.153], [2.729, 1.425, 4.403]], "Zn": [[3.183, 5.294, 8.236], [8.098, 4.064, 4.375], [10.62, 2.945, 3.613], [10.779, 10.88, 8.674], [5.027, 10.391, 5.16], [3.68, 7.462, 9.971], [2.197, 7.016, 1.66], [6.421, 7.331, 0.76], [9.843, 2.745, 10.768]]}}, "structure_relaxed_by_dft": {"cubic_cell_side_angstrom": 10.956, "positions_angstrom": {"Ga": [[9.725, 2.732, 7.873], [1.615, 3.863, 6.213], [3.38, 1.096, 10.734], [9.031, 8.115, 5.416], [8.575, 1.904, 2.122], [4.478, 4.222, 10.927], [8.877, 5.103, 1.265], [1.536, 2.508, 9.178], [6.569, 1.997, 10.126], [4.391, 5.423, 2.606], [0.687, 7.77, 7.522], [5.397, 2.603, 3.142]], "In": [[3.046, 7.101, 5.316], [0.436, 0.19, 1.835], [1.767, 3.478, 1.214], [2.565, 10.218, 7.491], [5.316, 10.888, 1.67], [7.586, 0.465, 7.484], [6.104, 7.771, 3.873], [8.568, 8.1, 8.805]], "O": [[6.751, 10.074, 0.288], [8.998, 4.591, 10.432], [6.004, 0.657, 8.877], [9.055, 8.559, 0.227], [2.088, 1.356, 1.161], [2.009, 6.964, 3.468], [10.449, 6.042, 1.852], [0.71, 0.07, 6.949], [4.109, 5.63, 9.804], [7.913, 2.487, 8.637], [8.856, 10.316, 8.973], [2.46, 0.87, 9.056], [9.342, 4.6, 7.863], [2.092, 7.757, 10.937], [3.309, 3.785, 6.992], [0.662, 3.94, 10.431], [1.094, 0.253, 3.836], [5.848, 9.866, 3.408], [8.334, 3.744, 2.34], [10.248, 7.065, 9.693], [6.796, 9.155, 7.997], [6.161, 3.834, 10.097], [4.081, 8.955, 8.337], [8.041, 8.677, 3.399], [10.472, 2.183, 1.636], [6.434, 4.204, 6.981], [1.446, 5.559, 5.582], [10.646, 1.816, 9.265], [8.171, 1.602, 0.188], [1.909, 8.455, 6.363], [9.288, 1.515, 4.052], [10.78, 10.614, 10.823], [10.128, 7.348, 4.145], [9.302, 9.996, 5.199], [3.811, 3.147, 4.416], [9.326, 1.435, 6.68], [7.861, 6.586, 1.713], [3.044, 5.203, 1.337], [0.715, 3.536, 7.805], [1.073, 2.36, 5.25], [5.199, 3.947, 1.813], [4.803, 8.439, 5.5], [9.039, 10.843, 2.103], [0.877, 9.139, 8.823], [3.48, 0.302, 5.855], [1.184, 4.033, 3.077], [9.824, 7.836, 7.086], [6.856, 1.316, 2.755], [7.186, 6.545, 8.457], [4.001, 10.258, 0.058], [3.077, 3.038, 10.349], [4.188, 1.081, 3.064], [0.263, 8.84, 1.798], [5.556, 7.9, 10.22], [5.147, 1.636, 0.362], [6.334, 3.582, 4.444], [1.373, 6.186, 8.286], [5.088, 7.117, 2.18], [4.591, 5.793, 4.406], [9.899, 4.487, 4.627], [7.282, 7.4, 5.643], [4.383, 6.225, 6.929], [6.776, 0.166, 5.606]], "Sn": [[7.395, 4.54, 8.648], [0.381, 5.747, 3.842], [7.809, 10.724, 3.894], [4.908, 4.281, 5.786], [5.824, 7.6, 7.151], [10.634, 0.578, 5.373], [8.681, 10.555, 0.087], [5.463, 9.8, 9.618], [0.317, 8.584, 10.692], [9.461, 7.866, 2.232], [10.782, 5.231, 9.159], [2.724, 1.426, 4.402]], "Zn": [[3.177, 5.289, 8.236], [8.112, 4.063, 4.365], [10.637, 2.949, 3.611], [10.786, 10.89, 8.681], [5.022, 10.397, 5.163], [3.675, 7.501, 9.928], [2.255, 7.052, 1.658], [6.425, 7.333, 0.755], [9.853, 2.743, 10.782]]}}, "run_times": ["melt and quench on the learned potential PET-MAD-S 1.6 (with VASP's single points, to correct its pressure), 6 runs (96 to 104 atoms): 3,303 to 5,992 s each on 16 vCPUs (AMD EPYC).", "r²SCAN+rVV10 relaxation in VASP, 6 runs (96 to 104 atoms): 987 to 14,250 s each on 16 vCPUs (AMD EPYC).", "r²SCAN response to a field in VASP, 4 runs (96 to 99 atoms): 1,977 to 2,250 s each on 16 vCPUs (AMD EPYC, Intel Xeon).", "r²SCAN+rVV10 force constants in VASP, 4 runs (96 to 99 atoms): 1,758 to 2,222 s each on 16 vCPUs (AMD EPYC, Intel Xeon).", "r²SCAN+rVV10 elastic constants in VASP, 6 runs (96 to 104 atoms): 2,282 to 5,035 s each on 16 vCPUs (AMD EPYC, Intel Xeon).", "HSE06 levels in VASP, 4 runs (96 to 99 atoms): 321 to 419 s each on 16 vCPUs (AMD EPYC).", "r²SCAN optical spectrum in VASP, 4 runs (96 to 99 atoms): 1,590 to 3,935 s each on 16 vCPUs (AMD EPYC, Intel Xeon)."]}